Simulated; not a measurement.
{"material": "amorphous Zr₉₃Hf₇ oxide", "nominal_atomic_percent": {"Hf": 2.33, "O": 66.67, "Zr": 31.0}, "how_its_cells_were_made": "The learned potential PET-MAD-S 1.6 cooled 6 melts of about 100 atoms (starting temperature 3700 to 4400 K) at 81 to 97 K/ps, with its pressure corrected to DFT's, to 45% of their starting temperature, and then to 300 K in a few ps. VASP, in r²SCAN+rVV10 without spin, then relaxed each glass's atoms and volume at 0 K. Springs kept the hot anions from pairing. So fast a quench leaves more disorder than a real glass has, and the composition may really crystallise or unmix.", "cell": "Number 6 of 6. One cell's values scatter about the glass's.", "atoms_in_the_cell": {"Hf": 2, "O": 66, "Zr": 31}, "structure": {"method": "A learned potential's quench, last relaxed in r²SCAN+rVV10 by our DFT code.", "cubic_cell_side_angstrom": 10.68, "positions_angstrom": {"Hf": [[3.71, 6.95, 5.23], [8.07, 7.27, 2.92]], "O": [[1.73, 4.55, 2.61], [2.12, 1.42, 4.25], [9.19, 8.68, 4.08], [4.28, 7.11, 0.2], [6.58, 0.22, 8.43], [3.12, 4.85, 10.57], [0.2, 2.34, 8.78], [8.74, 0.7, 9.9], [9.35, 4.32, 3.27], [3.27, 9.59, 1.18], [1.8, 6.29, 4.72], [4.7, 5.55, 7.74], [4.27, 2.77, 9.95], [7.08, 10.49, 5.39], [8.37, 3.66, 9.05], [3.83, 7.29, 3.12], [3.17, 2.12, 2.06], [6.49, 5.35, 9.75], [2.52, 6.91, 7.11], [3.56, 9.99, 8.01], [9.62, 0.48, 4.15], [1.81, 1.21, 0.02], [0.22, 1.28, 2.13], [4.83, 0.54, 6.17], [2.39, 8.79, 5.46], [9.25, 1.11, 6.94], [6.72, 2.3, 10.62], [6.62, 8.62, 3.16], [10.14, 6.31, 5.75], [4.35, 5.09, 4.89], [8.06, 5.85, 7.24], [7.92, 8.81, 6.97], [1.85, 4.68, 8.41], [1.82, 3.64, 5.68], [9.41, 5.48, 0.14], [10.57, 8.68, 6.25], [2.8, 2.1, 7.86], [8.49, 7.71, 9.5], [9.94, 2.84, 5.06], [6.0, 9.08, 0.57], [6.52, 3.76, 1.99], [7.19, 6.29, 1.36], [4.11, 10.31, 3.7], [7.43, 5.8, 4.16], [8.35, 0.54, 1.82], [0.67, 3.71, 0.1], [5.72, 0.85, 2.03], [9.22, 2.99, 1.12], [8.98, 8.37, 1.31], [1.04, 9.45, 3.17], [4.8, 0.39, 10.17], [10.17, 6.68, 2.98], [5.13, 8.19, 5.75], [0.04, 6.4, 8.59], [4.75, 2.56, 4.3], [5.53, 8.2, 8.75], [10.26, 4.13, 7.08], [7.29, 2.33, 3.92], [0.21, 9.9, 0.6], [7.03, 3.98, 5.84], [1.26, 0.24, 6.66], [10.64, 8.96, 8.71], [4.26, 4.42, 2.42], [6.13, 2.68, 7.88], [2.38, 8.08, 9.36], [1.15, 6.66, 0.91]], "Zr": [[9.04, 10.13, 5.72], [4.61, 1.37, 8.36], [1.2, 5.37, 6.52], [2.97, 0.06, 5.44], [2.11, 0.38, 2.02], [6.47, 4.68, 7.76], [0.5, 7.84, 4.39], [9.29, 7.44, 7.53], [6.93, 0.33, 0.34], [7.96, 1.72, 8.35], [3.32, 6.18, 9.02], [10.45, 1.49, 0.1], [7.67, 4.26, 0.42], [10.45, 7.99, 10.51], [2.89, 3.37, 3.86], [5.9, 0.9, 4.17], [4.83, 8.9, 2.43], [6.02, 4.26, 3.98], [4.07, 9.18, 9.96], [0.5, 2.17, 6.64], [10.62, 5.01, 1.8], [9.81, 9.93, 2.41], [3.07, 5.94, 1.57], [8.9, 4.65, 5.39], [6.73, 7.31, 10.32], [4.94, 2.64, 1.2], [5.98, 9.41, 7.0], [2.31, 3.0, 9.66], [1.65, 8.97, 7.6], [10.29, 4.49, 9.17], [9.16, 2.24, 3.16]]}}, "density": {"method": "The volume that VASP's r²SCAN+rVV10 gave after the learned potential's quench.", "known_error": "It was 4% from the measured density (root mean square) in 45 oxide glasses and dense films.", "g_per_cm3": 5.78}, "thermal_conductivity": {"method": "Calculated by the harmonic theory of Allen and Feldman, in r²SCAN+rVV10 without spin, by our plane-wave PAW DFT code. That relaxed the cell's atoms again at its volume, to 0.003 eV/Å, and found its force constants by perturbation theory, at 500 eV and Γ. They were interpolated to 4×4×4 wavevectors, with the long-ranged forces of the Born charges. A mode's diffusivity sums its couplings to the others by the heat flux, and we gave that sum's delta function a Gaussian's standard deviation of 1.2 meV, which is four spacings of the lower half of the modes. The modes have Bose–Einstein statistics, and the structure is frozen at every temperature. Anharmonicity, the long free paths of sound waves, any electrons' heat and a film's interfaces are left out.", "known_error": "It usually reads low, and it failed its check on films. For about 55 bulk oxide glasses at room temperature, it gave a median 0.8 of the measured value, and 0.65 to 1.1 for eight in ten. About a quarter of those were measured as diffusivities, which we multiplied by our own heat capacities. For 19 oxide and nitride films the median was 0.8 too, but that range was 0.5 to 1.6, and it predicted the changes between one laboratory's films no better than assuming none. In–Zn and In–Ga–Zn oxides read 0.45 to 0.75, and no oxide of Hf or Zr could be checked. Other temperatures are nearly unchecked, and the cold values can be much lower still, as Si₃N₄'s was at 100 K.", "at_300_k_w_per_m_k": 1.07, "along_x_y_and_z_at_300_k_w_per_m_k": [1.02, 1.12, 1.08], "by_temperature_w_per_m_k": {"100 K": 0.505, "150 K": 0.727, "200 K": 0.885, "250 K": 0.995, "300 K": 1.07, "400 K": 1.16, "500 K": 1.22, "600 K": 1.25}}, "dielectric_response": {"method": "Perturbation theory in r²SCAN+rVV10 by our DFT code, on a shifted 2×2×2 mesh, with the ions' part from the harmonic modes at Γ. One soft mode can dominate that part in a cell.", "known_error": "These weren't themselves checked against measurements. In 356 oxide cells both constants were a median 2% above those of a method in VASP, whose static constant erred by about 25% against measured oxides. That one was 1.6 to 1.8 times too high for five of nine films with much La or Zr, and only 0.4 to 0.6 of the four highest measured constants, those of Nb₂O₅, SrTa₂O₆, LaLuO₃ and a bismuth borate.", "electronic_dielectric_constant": 4.8, "static_dielectric_constant": 26.0, "mean_born_charges_e": {"Hf": 5.39, "O": -2.61, "Zr": 5.2}}, "run_times": ["r²SCAN+rVV10 relaxation, perturbation theory with a field and Allen–Feldman sums in our DFT code (99 atoms): 457 s on 16 vCPUs (AMD EPYC)."]}